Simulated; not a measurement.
{"formula": "CuZnPdF6", "space_group": "P-31c", "property": "refractive index and optical absorption", "method": {"name": "r²SCAN by independent particles, moved to HSE06's gap, without excitons, local fields, phonons or spin–orbit coupling", "program": "dft", "known_error": "We have no test on magnets, and in our tests on 54 other crystals with direct gaps over 1.2 eV, it missed the refractive index measured below the gap by 3% on average."}, "notes": ["The onsets share the error of HSE06's gap. In our tests on 44 magnetic insulators of 3d metals, HSE06 missed the measured gap, mostly an edge of absorption, by 0.7 eV on average, and was usually too wide.", "The remaining notes are on the crystal's structure and ground state.", "r²SCAN can choose the wrong magnetic order, or give one to a crystal that really has none."], "caution": "Some of these results are doubtful; see the notes after them.", "values": {"refractive_index_at_long_wavelengths": 1.64, "electronic_permittivity": 2.69, "refractive_index_at_589_nm": 1.67, "refractive_index_at_589_nm_by_polarisation": {"across c": 1.67, "along c": 1.66}, "birefringence_at_long_wavelengths": 0.035, "birefringence_at_589_nm": 0.036, "abbe_number": 30, "onset_of_direct_absorption_at_1_per_μm_eV": 3.79, "onset_above_band_gap_eV": 0.58, "onset_of_direct_absorption_at_10_per_μm_eV": 4.68, "direct_absorption_at_589_nm_per_μm": 0, "efficiency_of_an_ideal_solar_cell_0.5_μm_thick_by_direct_absorption_percent": 0.3}, "structure": {"cell": {"a": 5.237, "c": 9.222}, "sites": [["Cu", "2c", "1/3", "2/3", 0.25], ["Zn", "2d", "2/3", "1/3", 0.25], ["Pd", "2b", 0, 0, 0], ["F", "12i", 0.002, 0.3471, 0.1334]], "relaxed_in": "r²SCAN", "starting_structure": "a calculated one from the Alexandria database"}, "ground_state": {"method": "r²SCAN", "program": "dft", "energy_above_hull_meV_per_atom": 34, "magnetic_order": "ferrimagnetic", "kind_of_order_is_decided_in_this_method": false}, "notes_on_the_results": {"notes": ["Every transition is moved up by 2.94 eV, which makes the least direct gap 3.73 eV, as in HSE06. The band gap in HSE06 is 3.22 eV, and without a phonon or the flip of a spin nothing is absorbed between the two.", "The transition across r²SCAN's least direct gap, at Γ, is forbidden or nearly so: its Kane energy 2|p|²/m is under 0.01 eV. No transition at that point up to 3.0 eV higher has a mean Kane energy of 1 eV.", "The polarisations' onsets lie close together: their spread, from where one reaches 1 per μm to where all do, is 0.07 eV.", "Up to 11 eV, the mean ε₂, smoothed, has peaks of 0.48 at 4.1 eV, 1.6 at 5.5 eV, 1.4 at 6.7 eV and 1.7 at 9.2 eV.", "The shift exceeds the gap that it corrects, so the strength of the absorption near the edge is uncertain. Where that absorption is strong, the index is uncertain too, even at long wavelengths. In a magnet one shift for all transitions is crude, and those within an ion's own shell, which colour many such crystals, are missing. Its magnetic order, with its orbitals, has less symmetry than the given structure, and so adds to any difference between polarisations. Domains, or warmth, would average that part out.", "The order of its spins splits polarisations that the given structure makes alike, so the spread of the onsets is unsure, and the birefringence may owe something to that order.", "The remaining notes are on the crystal's structure and ground state.", "The magnetic order is undecided, since the lowest states are too close to rank with confidence.", "A distortion to a lower symmetry strains the crystal by up to 2.9% and shifts atoms by up to 0.07 Å, which is averaged out in the structure that is given.", "Without a U, the gap in r²SCAN of a compound with moments on an open d shell can be several times too narrow."]}, "run_times": {"this_property": ["HSE06 single point with band energies (18 atoms, 32 k-points, bands at 3 k-points, spin-polarised): 52 s on 16 vCPUs (AMD EPYC).", "r²SCAN single point with independent-particle optics, 2 runs (18 atoms, 160 k-points, spin-polarised): 50 s (1 k-point for the optics, 33 empty bands) and 7.0 min (60 empty bands) on 16 vCPUs (AMD EPYC).", "Together these used 2.3 vCPU-hours."]}}